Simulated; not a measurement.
{"formula": "MgAg9In2", "space_group": "P4/mmm", "property": "optical response and colour of a metal", "method": {"name": "r²SCAN", "program": "dft", "known_error": "In our tests on 21 metals, its reflectance near 633 nm missed the measured one by 4 percentage points in the median, but by 19 to 28 in copper, TiN and AuAl₂, and in an earlier test by 38 in VN."}, "notes": ["The spectrum is that of independent particles, without local fields or spin–orbit coupling. The free electrons' damping isn't calculated, but taken as 0.1 eV. The transitions between bands are smeared by 0.1 eV, and their lifetimes, which would smooth peaks and dips, are left out.", "A reflectance is a flat surface's at normal incidence, and the colour is that of its mirror reflection in daylight. They and ε are means over polarisations. The film is free-standing and has that mean ε, and the sunlight is AM1.5G. The sphere is far smaller than the wavelength, and a value for a range is a mean over photon energy. The dip is the lowest clear local minimum from 390 to 750 nm, and its place is only rough.", "r²SCAN puts the filled d bands of Ag too high, so any transitions from them begin too low, in a true metal by some tenths of an eV.", "The lowest plasmon is taken as the first energy at which ε₁ rises through zero with an ε₂ under 2, or under 5 if that zero is sharp."], "structure": {"cell": {"a": 4.194, "c": 12.316}, "sites": [["Mg", "1a", 0, 0, 0], ["Ag", "1c", 0.5, 0.5, 0], ["Ag", "2e", 0, 0.5, 0.5], ["Ag", "2h", 0.5, 0.5, 0.3311], ["Ag", "4i", 0, 0.5, 0.1625], ["In", "2g", 0, 0, 0.3316]], "relaxed_in": "r²SCAN", "starting_structure": "a calculated one from the Alexandria database"}, "values": {"unscreened_plasma_energy_of_free_electrons_eV": 7.34, "least_unscreened_plasma_energy_over_polarisations_eV": 6.41, "polarisation_of_plasmon_and_onset": "across c", "lowest_plasmon_eV": null, "interband_onset_eV": null, "reflectance_percent": {"450 nm": 59, "550 nm": 84, "633 nm": 88, "650 nm": 88}, "permittivity_at_633_nm": {"ε1": -19, "ε2": 6.1}, "dip_in_reflectance": {"wavelength_nm": 460, "reflectance_percent": 58}, "interband_ε2": {"0.5 eV": 97, "0.75 eV": 33, "1 eV": 14, "1.25 eV": 9.9, "1.5 eV": 8.9, "2 eV": 4.9, "3 eV": 6.7, "5 eV": 3.4}, "plasmonic_quality_−ε1/ε2_at_633_nm": 3.2, "colour_CIELAB": {"L*": 92, "a*": 0, "b*": 17, "C*": 17}, "sunlight_absorbed_by_an_opaque_piece_percent": 16, "daylight_through_a_10_nm_film_percent": 45, "width_of_hyperbolic_range_eV": 0.0, "absorption_of_a_small_sphere_in_water_um2_per_um3": {"400 to 700 nm": 22, "700 to 1350 nm": 1.5}, "mean_interband_ε2_from_800_to_2500_nm": 25}, "ground_state": {"method": "r²SCAN", "program": "dft", "energy_above_hull_meV_per_atom": 7, "magnetic_order": "none"}, "notes_on_the_results": {"notes": ["The free electrons' plasma energy is 7.34 eV (7.8 across c and 6.4 along c). The plasmon is given for light polarised across c, where the crystal conducts best. That polarisation's ε₁ first rises through zero at 7.42 eV, but with an ε₂ of 2.2 that is too damped to count as a plasmon. With such a loss a zero counts only if its width is under a fifth of its energy, and this one's width is more than that energy. That polarisation has no plasmon up to 22 eV.", "Up to 8 eV, the mean ε₂ of the transitions between bands has a local peak of 8.5 at 2.8 eV. For light polarised across c, the ε₂ of the transitions between bands is already over 1 at 0.3 eV, the lowest energy that is looked at, so no onset is given.", "Between 0.5 and 5 eV, a small sphere of it in water absorbs with its most prominent peak at 4.44 eV, where its cross-section for each volume is 130 μm² per μm³ and ε is −2.7 + 3.1i for the polarisation that absorbs most. The sphere's plasmon needs ε₁ near −3.5 and a small ε₂.", "From 7.24 eV to 7.42 eV, ε₁ is negative for one polarisation and positive for another. But to count as hyperbolic it has to be larger in size than ε₂ in both, and no such range is 0.05 eV wide. Within that stretch it comes nearest at 7.31 eV, where ε is −0.05 + 2.2i across c and 0.04 + 2.1i along c."]}, "run_times": {"this_property": ["r²SCAN single point with independent-particle optics (12 atoms, 288 k-points, 171 bands, k·p interpolation between the k-points): 1.7 min on 4 vCPUs (AMD EPYC)."]}}